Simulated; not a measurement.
{"formula": "GeHF5", "space_group": "Cc", "property": "relaxed structure and formation energy", "method": {"name": "r²SCAN+rVV10", "program": "dft", "known_error": "On molecular and organic crystals with hydrogen in our tests, none with a Hubbard U, it put 14 formation energies 0.1 eV per atom below their measured enthalpies, and made volumes 5% too small, on average. Its competing phases and elements may have used any of our builds. Put on one zero, their energies agreed within 0.13 meV per atom in nine of ten, but about one magnetic run in fifty ended in another state."}, "notes": ["A learned potential took the relaxation's first steps, and DFT finished it. No distortion of lower symmetry was looked for, except any that an order of spins or orbitals brings, so the crystal may be unstable against one.", "The hull is built from a list of measured and predicted phases of these elements, in the same method. Most of those were relaxed by a learned potential and then loosely by DFT, which in a few left the potential's cell as it was.", "The cohesive energy is relative to free atoms, and not to free molecules.", "A label such as F1 counts that element's sites, in the structure's order.", "The formation energy is relative to diamond Ge, H₂ molecules and F₂ molecules.", "Our list of phases has no other structure of this formula, so none was compared.", "In a crystal of molecules, the gap in r²SCAN+rVV10 was typically 35 to 45% narrower than by G₀W₀ in our tests."], "structure": {"cell": {"a": 7.904, "b": 12.542, "c": 4.282, "beta": 118.68}, "sites": [["Ge", "4a", 0, 0.1501, 0], ["H", "4a", 0.0001, 0.4889, 0.3051], ["F", "4a", 0.0024, 0.4511, 0.5036], ["F", "4a", 0.1314, 0.2315, 0.8852], ["F", "4a", 0.152, 0.0754, 0.3527], ["F", "4a", 0.3583, 0.4279, 0.1483], ["F", "4a", 0.3591, 0.2761, 0.6133]], "relaxed_in": "r²SCAN+rVV10", "before_relaxation": {"source": "a calculated one from the Alexandria database", "space_group": "Cc", "cell": {"a": 8.321, "b": 14.339, "c": 4.304, "beta": 117.16}, "sites": [["Ge", "4a", 0, 0.1509, 0], ["H", "4a", 0.0016, 0.4923, 0.2897], ["F", "4a", 0.0023, 0.4599, 0.4951], ["F", "4a", 0.1292, 0.2208, 0.88], ["F", "4a", 0.1401, 0.0822, 0.3425], ["F", "4a", 0.3616, 0.4185, 0.1582], ["F", "4a", 0.3692, 0.2801, 0.6191]]}}, "values": {"formation_energy_eV_per_atom": -2.279, "energy_above_hull_meV_per_atom": 41, "cohesive_energy_eV_per_atom": 3.83, "band_gap_eV": 6.25, "gap_is_direct": true, "least_direct_gap_eV": 6.25, "density_g_per_cm3": 3.01, "volume_Å3_per_atom": 13.3, "magnetic_order": "none", "dimensions_of_bonding": 0, "is_polar": true, "nearest_neighbours_Å": {"H–F": 0.97, "Ge–F": 1.69}, "neighbours": {"Ge": "4 F at 1.69 Å [GeF₄ tetrahedron]", "H": "1 F at 0.97 Å, facing 1 F at 1.50 Å (F–H···F 178°)", "F1": "1 H at 0.97 Å", "F2, F3, F4 and F5": "1 Ge at 1.69 Å"}, "lowest_mixture_of_other_formulas": [{"formula": "GeF4", "space_group": "Cmce", "share_of_atoms": 0.714, "formation_energy_eV_per_atom": -2.577, "structure_is_from": "our own calculations"}, {"formula": "HF", "space_group": "Cmc2_1", "share_of_atoms": 0.286, "formation_energy_eV_per_atom": -1.678, "structure_is_from": "our own calculations"}], "energy_above_that_mixture_meV_per_atom": 41}, "notes_on_the_results": {"notes": ["The strongest bonds, judged by their lengths, form separate GeF₄ and HF groups, and the shortest contact between those is H–F at 1.50 Å. That joins two of one kind of part, and not parts of different kinds. Between atoms other than H it is F–F at 2.47 Å.", "The GeF₄ in the mixture lies 25 meV per atom below a measured form, which is in space group I-43m (COD 1530188).", "No moments survive from a start with parallel spins.", "The band gap is direct, at Γ. The valence bands are as high at the zone-boundary point k = (0, 1, 0), to within 0.01 eV. Here k is in the reciprocal axes of the conventional cell."]}, "run_times": {"relaxation_and_ground_state": ["The learned potential PET-MAD, first guess at the structure, which DFT may not use (14 atoms): 17 s on 4 vCPUs (Intel Xeon).", "r²SCAN+rVV10 single point (14 atoms, 54 k-points, spin-polarised): 19 s on 4 vCPUs (Intel Xeon).", "r²SCAN+rVV10 relaxation, 3 runs (14 atoms): from 6 s (54 k-points, 2 steps) to 13 s (54 k-points, 10 steps) on 16 vCPUs, summing to 31 s.", "r²SCAN+rVV10 single point with band energies (14 atoms, 54 k-points, bands at 114 k-points): 13 s on 16 vCPUs (Intel Xeon).", "r²SCAN+rVV10 single point with band energies (14 atoms, 54 k-points, bands at 19 k-points): 18 s on 4 vCPUs (Intel Xeon).", "Together these used 15 vCPU-minutes."]}}